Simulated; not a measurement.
{"formula": "Fe5Co3", "space_group": "C2", "property": "plasma frequency and Fermi velocity", "method": {"name": "r²SCAN", "program": "The DFT code and BoltzTraP2 26.3.1", "known_error": "In our tests on 28 metals, its plasma frequencies missed the measured ones by 13% in the median and were mostly too high, most of all in the magnets Fe and FeSn, at 1.7 and 2.6 times the measured."}, "notes": ["BoltzTraP2 interpolated the bands from 1672 irreducible k-points. The sums over the Fermi surface are at 300 K, without spin–orbit coupling. The plasma frequency is Drude's, unscreened. All electrons are taken to have one mean free path λ, which isn't calculated. Correlations that make electrons heavier are left out.", "These are the figures of the magnetic order that is given, and can change much with that order.", "The remaining notes are on the crystal's structure and ground state.", "r²SCAN puts the magnetic metals Cr, Fe and Co too low in energy beside many of their compounds, so one that has been made can seem unstable, most of all where that element is among its competing phases.", "r²SCAN can give a metal moments that are too large, or that the real one lacks, and can choose the wrong order."], "caution": "The crystal's structure or ground state is in some doubt; see the notes after the results.", "structure": {"cell": {"a": 4.911, "b": 8.052, "c": 4.91, "beta": 109.44}, "sites": [["Fe", "2a", 0, 0, 0], ["Fe", "2a", 0, 0.4906, 0], ["Fe", "2b", 0, 0.993, 0.5], ["Fe", "4c", 0.2508, 0.7468, 0.2514], ["Co", "2b", 0, 0.4948, 0.5], ["Co", "4c", 0.2478, 0.7445, 0.75]], "relaxed_in": "r²SCAN", "starting_structure": "a calculated one from the Alexandria database"}, "values": {"plasma_frequency_eV": 6.41, "rms_fermi_velocity_1e5_m_per_s": 7.19, "resistivity_times_mean_free_path_1e-16_ohm_m2": 10.3, "lowest_plasma_frequency_eV": 6.2, "highest_plasma_frequency_eV": 6.65, "resistivity_times_mean_free_path_along_best_axis_1e-16_ohm_m2": 9.43, "resistivity_times_mean_free_path_along_worst_axis_1e-16_ohm_m2": 11.0, "spin_polarisation_of_current_percent": 71}, "ground_state": {"method": "r²SCAN", "program": "dft", "energy_above_hull_meV_per_atom": 28, "magnetic_order": "ferromagnetic"}, "notes_on_the_results": {"notes": ["The plasma frequency is 6.65 eV along b, 6.36 at 8° from [10−1] and 6.20 at 8° from [101], with a root mean square of 6.41.", "The resistivity times λ is 9.43 × 10⁻¹⁶ Ω m² along b, 10.8 at 6° from the normal to the ab plane and 11.0 at 6° from a, with a harmonic mean of 10.3.", "The mean plasma frequency is 5.93 eV for the majority spin and 2.43 eV for the minority spin, which add in squares. In these sums the two spins have 0.13 and 0.21 states per eV and atom, with root-mean-square velocities of 10.7 and 3.47 × 10⁵ m/s. With one relaxation time, the current's spin polarisation is 71%, in favour of the majority spin.", "The remaining notes are on the crystal's structure and ground state.", "Another structure of this formula, one from the Materials Project in space group Im-3m, lies 28 meV per atom below the crystal."]}, "run_times": {"this_property": ["r²SCAN single point with band energies, 9 runs (8 atoms, 864 k-points, spin-polarised): from 30 s (bands at 228 k-points) to 2.0 min (bands at 418 k-points) on 16 vCPUs (Intel Xeon), summing to 11 min.", "BoltzTraP2, band interpolation and Boltzmann transport, 3 runs (8 atoms, 12 bands): from 20 s (228 irreducible k-points) to 35 s (1,672 irreducible k-points) on 4 vCPUs (Intel Xeon), summing to 80 s.", "Together these used 3.0 vCPU-hours."]}}